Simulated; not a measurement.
{"formula": "NdVO4", "space_group": "I4_1/amd", "property": "the electronic and static permittivities, Born charges and optical vibrations at Γ", "method": {"name": "the dielectric response, starting from the crystal as relaxed in RPBE", "program": "our DFT code", "run_in": "RPBE", "as_run": ["Our DFT code calculated the response to a field and the vibrations at Γ by perturbation theory in RPBE, for the relaxed crystal."], "by_quantity": ["birefringence: RPBE, of the electrons alone, at long wavelengths; in size", "refractive index: RPBE, of the electrons alone, at long wavelengths"], "in_general": "Perturbation theory gives the electronic permittivity and, except in most magnets, the Born charges. Where it can't take the ground state's functional, another stands in. Harmonic vibrations give the ions' part. Against measurements, r²SCAN's electronic permittivity was typically 5% off (HSE06's 2%), at worst 31% high or 66% low, and the top frequency 3%. Across 120 crystals, r²SCAN's static permittivity was typically 4% off below 20, and 21% above. Our DFT code gives the electrons' response and force constants. A repeat uses VASP. Our own scripts take slopes where runs give only forces or Berry phases, impose symmetry and sum rules, find the modes, and apply Gonze and Lee's formulas.", "caveats": ["Our PAW files hold the 4f electrons of Nd in the core, as those of a trivalent ion, so its 4f moments and levels are left out unless a method treats that shell by name."]}, "notes": ["Our DFT code calculated the response to a field and the vibrations at Γ by perturbation theory in RPBE, for the relaxed crystal."], "values": {"electronic_permittivity": 4.06, "static_permittivity": 12.9, "refractive_index": 2.016, "birefringence": 0.235, "lowest_optical_vibration_at_Γ_in_cm⁻¹": 103, "highest_vibration_at_Γ_without_the_longitudinal_shift_in_cm⁻¹": 843, "highest_vibration_at_Γ_with_the_longitudinal_shift_in_cm⁻¹": 897}, "structure": {"origin_choice": 2, "cell": {"a": 7.512, "c": 6.506}, "sites": [["Nd", "4a", 0, 0.75, 0.125], ["V", "4b", 0, 0.25, 0.375], ["O", "16h", 0, 0.072, 0.2061]], "relaxed_in": "RPBE", "starting_structure": "a measured one from the Crystallography Open Database"}, "notes_on_the_results": {"notes": ["Electronic permittivity ε∞, with the ions held: 3.74 in the plane of a and b and 4.70 along c, with a mean of 4.06. Well below the gap and above the vibrations, the mean gives a refractive index of 2.016, and the birefringence is 0.235, with the higher index for a field along c.", "Born charges in e, as means over directions: Nd +4.54 (principal values +4.19, +4.19 and +5.24), V +3.67 (principal values +3.17, +3.17 and +4.68), O −2.05 (principal values −3.91, −1.51 and −0.74).", "Static permittivity, with the ions free and the cell held: 11.2 in the plane of a and b and 16.2 along c, with a mean of 12.9. Of the 8.79 that the ions add to the mean, 3.74 comes from the vibration at 147 cm⁻¹ (kinetic energy 40% Nd, 32% O and 28% V), 3.25 from that at 199 cm⁻¹ (46% O, 42% Nd and 12% V) and 0.89 from that at 736 cm⁻¹ (65% O and 35% V). The polar vibrations' mean frequency, weighted by what each adds and taken over inverse squares, is 183 cm⁻¹.", "Optical vibrations at Γ, without the longitudinal shift, run from 103 to 843 cm⁻¹, and number 33. The lowest one's kinetic energy is 100% O, and the highest one's 100% O. With the field that a long polar wave brings, the highest frequency in any direction is 897 cm⁻¹, and that vibration's kinetic energy is 65% O and 34% V."]}, "run_times": {"this_calculation": ["Our DFT code, RPBE DFPT Γ-point phonons, permittivity and Born charges with their ground state (12 atoms, 72 k-points): 36 s on 16 vCPUs (AMD EPYC)."]}}